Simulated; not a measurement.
{"material": "amorphous Al₀.₉Ba₀.₁O₁.₀₅N₀.₂₆ on 4H-SiC", "family": "amorphous insulators on GaN and silicon carbide", "design": {"channel": "4H-SiC", "host": "Al", "guest": "Ba", "share": 0.1, "nitrogen": 0.2}, "what": "band alignment of amorphous Al₀.₉Ba₀.₁O₁.₀₅N₀.₂₆ on 4H-SiC(0001)", "method": "The line-up is the mean of 10 stacks in r²SCAN, and the insulator's edges are the median of 6 vibrating cells in dielectric-dependent PBE0. All were quenched with the learned potential PET-MAD. The channel's edges are HSE06's, with spin–orbit coupling. The code is our DFT code, but for the channel's lattice and spin–orbit shift and the permittivity, which are VASP's. The interfaces are abrupt, with no interlayer. A stack has a gap if r²SCAN gives it over 0.3 eV at its one k-point. The others are averaged in, and the barriers are unsound if they are the majority. VASP is version 6.6.1, in our patched build r9 for the channel, and our patched build r10 for the permittivity. Stacks and cells of the glass are tested by their structures, with limits of our own, and those that fail are left out of the means. A stack fails if no chain of bonds leads through its insulator, if it holds a molecule of N₂, or if it partly crystallised. A cell of the glass fails for either of the last two reasons, and also counts as partly crystallised if neighbouring cations' bond-order vectors q₆ overlap by over 0.5 on average. One with a bond between two anions is also run in r²SCAN on 2×2×2 k-points, and fails unless it has a gap of at least 0.5 eV there. Any that fail several tests are counted under only one. The method's own check against measurements was made without these tests. PET-MAD gives forces in two ways, as the gradient of its energy and by a quicker direct prediction, which needn't agree with it. The glass alone was quenched with the gradient. The stacks, and the glasses in the method's own check against measurements, were quenched with the direct forces. On average, the middles of the stacks' films are 90% as dense as the glass. The optical permittivity is from r²SCAN in VASP.", "check_against_measurements": {"summary": "Barriers for holes were compared with 18 photoemission values from three groups, mostly of simple oxides on GaN. A change of insulator within one group's values was 0.63 eV off, against 1.03 eV for predicting no change, but among the metal oxides alone it was hardly better than predicting no change. Barriers for electrons failed the same check (1.6 eV off, no better than no change), and oxynitrides, the interface's own dipole and the other properties are unchecked.", "properties": {"barrier for holes": {"bar": "missed, with an error in a change of 0.63 eV, where 0.5 was allowed and predicting no change gives 1.03", "least_change_taken_as_resolved": "0.65 eV"}}, "failed": {"barrier for electrons": "an error in a change of 1.63 eV, against a bar of 0.50 and 1.60 for predicting no change"}}, "known_limit": "Against 12 measured cases on GaN and SiC, ten of this method's conduction edges were within about 0.8 eV, as often high as low. MgO's was about 3 eV too low, and that of an oxide of Al and Ti 1.5 eV too high. So a change in the barrier for electrons between insulators was no better than predicting none.", "caveats": ["By our own rule, a cell is partly crystallised if its cations' strongest Bragg peak is over half a perfect crystal's. Glassy ones have 0.15 to 0.4 of it, and some lie between.", "The hybrid's gaps of these glasses can miss those of real films by about 2 eV either way. Silica's is 9.9 eV against a measured 8.9 (Afanas'ev and Stesmans, 2000), and MgO's barriers on GaN are 2.3 eV for holes and 0.1 for electrons, against a measured 1.2 and 2.8 (Supardan and colleagues, 2019)."], "against_photoemission": "This very pair wasn't compared. In the check's Al₂O₃ on 4H-SiC, the insulator's conduction edge over the channel's valence edge is 0.82 eV below one group's measured value, and the barrier for holes is 0.71 eV above one group's measured value. Nitrogen moves the valence edge, and this design may miss by another amount.", "percent_of_stacks_with_a_gap": 100.0, "channel_gap_ev": 3.137, "values": {"electron_barrier_ev": 0.611, "hole_barrier_ev": 1.739, "insulator_gap_ev": 5.487, "density_g_cm3": 3.263, "optical_permittivity": 3.023}, "standard_errors_of_sampling": {"electron_barrier_ev": 0.145, "hole_barrier_ev": 0.177, "insulator_gap_ev": 0.155, "density_g_cm3": 0.042, "optical_permittivity": 0.036}, "tests_of_the_structures": {"stacks": {"calculated": 10, "passed": 10}, "cells_of_the_glass": {"calculated": 6, "passed": 6}}, "definitions": "The barrier for holes is the channel's valence edge less the insulator's, and that for electrons is the insulator's conduction edge less the channel's. By our own rule, the glass's valence edge passes over one filled level for every 20 anions, which in oxides usually puts it 0.2 to 0.7 eV under the highest, and with nitrogen can put it further. Its conduction edge passes over up to as many empty levels that are spread over fewer than ten atoms.", "run_times": ["r²SCAN and HSE06 on the channel's crystal in our DFT code (8 atoms): 8 s on 16 vCPUs (Intel Xeon).", "melt and quench of the insulator on the channel with PET-MAD, 10 runs (295 atoms): 1,036 to 1,974 s each on 16 vCPUs (AMD EPYC, Intel Xeon).", "r²SCAN relaxation of the stack in our DFT code, 10 runs (391 atoms): 202 to 353 s each on 16 vCPUs (AMD EPYC, Intel Xeon).", "melt, quench and vibrations of the glass with PET-MAD, on its energy's gradient, 6 runs (123 atoms): 2,345 to 4,300 s each on 4 vCPUs (AMD EPYC, Intel Xeon).", "r²SCAN relaxation of the glass in our DFT code, 6 runs (123 atoms): 107 to 914 s each on 16 vCPUs (AMD EPYC, Intel Xeon).", "levels of the glass in our DFT code, once with HSE06 and twice with dielectric-dependent PBE0, 6 runs (123 atoms): 154 to 340 s each on 16 vCPUs (AMD EPYC, Intel Xeon)."]}